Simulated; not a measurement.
{"formula": "Na3CuTi3S8", "space_group": "R-3m", "property": "relaxed structure and formation energy", "method": {"name": "r²SCAN", "program": "dft", "known_error": "On compounds other than oxides and halides in our tests, it missed measured formation enthalpies by 0.06 eV per atom and volumes by 1.6% on average. Its competing phases and elements may have used any of our builds. Put on one zero, their energies agreed within 0.13 meV per atom in nine of ten, but about one magnetic run in fifty ended in another state."}, "notes": ["A learned potential took the relaxation's first steps, and DFT finished it. No distortion of lower symmetry was looked for, except any that an order of spins or orbitals brings, so the crystal may be unstable against one.", "The hull is built from a list of measured and predicted phases of these elements, in the same method. Most of those were relaxed by a learned potential and then loosely by DFT, which in a few left the potential's cell as it was.", "In our tests the cohesive energies of 22 transition metals missed by 0.4 eV per atom on average, and a compound carries its elements' errors in proportion.", "The states at the Fermi level are averaged over about 0.1 eV.", "A label such as S1 counts that element's sites, in the structure's order.", "The formation energy is relative to bcc Na, fcc Cu, ω-Ti (lower in r²SCAN than its usual form) and orthorhombic S₈.", "Our list of phases has no other structure of this formula, so none was compared."], "caution": "Some of these results are doubtful; see the notes after them.", "values": {"formation_energy_eV_per_atom": -1.332, "energy_above_hull_meV_per_atom": 69, "cohesive_energy_eV_per_atom": 4.32, "band_gap_eV": 0.0, "states_at_fermi_level_per_eV_per_atom": 0.39, "unenhanced_sommerfeld_coefficient_mJ_per_K2_per_mol_of_atoms": 0.91, "density_g_per_cm3": 3.08, "volume_Å3_per_atom": 19.14, "magnetic_order": "ferrimagnetic", "kind_of_order_is_decided_in_this_method": false, "net_moment_μB_per_formula_unit": 0.01, "dimensions_of_bonding": 3, "is_polar": false, "nearest_neighbours_Å": {"Ti–S": 2.43, "Cu–S": 2.48, "Na–S": 2.79}, "neighbours": {"Na": "6 S (2 at 2.79 and 4 at 2.85 Å) [NaS₆ octahedron, angles 78 to 102°]", "Cu": "6 S at 2.48 Å [CuS₆ octahedron, angles 87 to 93°]", "Ti": "6 S (4 at 2.43 and 2 at 2.48 Å) [TiS₆ octahedron]", "S1": "3 Ti at 2.48 Å and 3 Na at 2.79 Å", "S2": "2 Ti at 2.43 Å, 1 Cu at 2.48 Å and 2 Na at 2.85 Å"}, "shortest_distances_of_other_pairs_Å": {"Na–Na": 3.54, "Cu–Ti": 3.54, "Ti–Ti": 3.54, "Na–Cu": 3.89, "Na–Ti": 3.89}, "lowest_mixture_of_other_formulas": [{"formula": "NaCuTiS3", "space_group": "Pnma", "share_of_atoms": 0.4, "formation_energy_eV_per_atom": -1.245, "structure_is_from": "the Materials Project"}, {"formula": "Na2TiS3", "space_group": "C2/m", "share_of_atoms": 0.3, "formation_energy_eV_per_atom": -1.505, "structure_is_by_analogy": true}, {"formula": "NaTi3S6", "space_group": "R-3", "share_of_atoms": 0.25, "formation_energy_eV_per_atom": -1.58, "structure_is_by_analogy": true}, {"formula": "NaTiS4", "space_group": "P2_1/c", "share_of_atoms": 0.05, "formation_energy_eV_per_atom": -1.131, "structure_is_by_analogy": true}], "energy_above_that_mixture_meV_per_atom": 69}, "structure": {"cell": {"a": 7.075, "c": 19.868}, "sites": [["Na", "9d", 0.5, 0, 0.5], ["Cu", "3a", 0, 0, 0], ["Ti", "9e", 0.5, 0, 0], ["S", "6c", 0, 0, 0.2626], ["S", "18h", 0.1635, 0.8365, 0.5987]], "relaxed_in": "r²SCAN", "before_relaxation": {"source": "a calculated one from the Alexandria database", "space_group": "R-3m", "cell": {"a": 7.087, "c": 20.114}, "sites": [["Na", "9d", 0.5, 0, 0.5], ["Cu", "3a", 0, 0, 0], ["Ti", "9e", 0.5, 0, 0], ["S", "6c", 0, 0, 0.263], ["S", "18h", 0.1633, 0.8367, 0.5993]]}}, "notes_on_the_results": {"notes": ["Another order lies about as low in the rougher runs, and the net moment is small, so the kind of order isn't decided.", "Through its 6 S, Na shares edges with 4 Na, 2 Cu and 4 Ti, and corners with 6 Ti. Through its 6 S, Cu shares edges with 6 Na and 6 Ti. Through its 6 S, Ti shares edges with 4 Na, 2 Cu and 4 Ti, and corners with 6 Na.", "DFT often gives a metal weak moments that the real one lacks, so this one's may not be real."]}, "run_times": {"relaxation_and_ground_state": ["The learned potential PET-MAD, first guess at the structure, which DFT may not use (15 atoms): 7 s on 4 vCPUs (AMD EPYC).", "r²SCAN single point, 5 runs (15 atoms): from 12 s (5×5×5 k-mesh, light settings) to 33 s (50 k-points, spin-polarised) on 4 vCPUs (Intel Xeon), summing to 1.7 min.", "r²SCAN single point, 7 runs (spin-polarised): from 11 s (30 atoms, 64 k-points, light settings) to 48 s (30 atoms, 200 k-points) on 16 vCPUs (Intel Xeon), summing to 2.5 min.", "r²SCAN relaxation (15 atoms, 162 k-points, spin-polarised, 4 steps): 14 s on 16 vCPUs (Intel Xeon).", "r²SCAN single point with band energies, 2 runs (15 atoms, 400 k-points, spin-polarised): 16 s (bands at 8 k-points) and 38 s (bands at 94 k-points) on 16 vCPUs (Intel Xeon).", "Together these used 66 vCPU-minutes."]}}